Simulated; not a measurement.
{"formula": "Nb3Ir", "space_group": "Pm-3n", "property": "sound speeds, the Debye temperature, and rough estimates of the thermal conductivity", "method": {"name": "Christoffel's equation for sound, starting from the crystal as relaxed in r²SCAN+D3", "program": "dft", "run_in": "r²SCAN+D3", "by_quantity": ["Debye temperature, longitudinal speed of sound, transverse speed of sound: r²SCAN+D3, from the elastic constants"], "in_general": "The elastic constants, from strained cells in the ground state's own method, give the speeds and the Debye temperature. Cahill's model gives the conductivity of a glass, and Slack's formula a rough one for the crystal, with no scattering calculated and the anharmonicity guessed from Poisson's ratio. In our test on 51 measured crystals, with r²SCAN's elastic constants, Slack's was typically off by a factor of 2.6, either way. The ground state's own program gives the stresses. Our own scripts fit the elastic constants to them, and apply the published formulas."}, "structure": {"cell": {"a": 5.124}, "sites": [["Nb", "6c", 0.25, 0, 0.5], ["Ir", "2a", 0, 0, 0]], "relaxed_in": "r²SCAN+D3", "starting_structure": "a measured one from the Crystallography Open Database"}, "values": {"longitudinal_sound_speed_of_a_polycrystal_in_km/s": 5.82, "shear_sound_speed_of_a_polycrystal_in_km/s": 3.14, "Debye_mean_of_the_sound_speeds_in_km/s": 3.47, "highest_sound_speed_in_any_direction_in_km/s": 6.33, "lowest_sound_speed_in_any_direction_in_km/s": 2.75, "acoustic_impedance_of_a_polycrystal_in_MRayl": 67.7, "Debye_temperature_from_the_elastic_constants_in_K": 403, "least_lattice_thermal_conductivity_at_300_K_by_Cahill's_model_in_W/(m_K)": 0.91, "lattice_thermal_conductivity_at_300_K_by_Slack's_formula_in_W/(m_K)": null}, "notes_on_the_results": {"notes": ["Sound, from the elastic constants by the DFT code's r²SCAN+D3: in a polycrystal 5.82 km/s lengthwise and 3.14 in shear, from a bulk modulus of 241 GPa, a shear modulus of 115 GPa and a density of 11.62 g/cm³. Its acoustic impedance is 67.7 MRayl.", "The three waves' speeds in km/s are 6.33, 2.75 and 2.75 along a. Over all directions they range from 2.75 to 6.33.", "Debye temperature: 403 K, from a mean speed of 3.47 km/s, which is over the single crystal's directions and weights the slowest waves most.", "Cahill's model gives 0.91 W/(m K) at 300 K for the conductivity that its lattice would have as a glass, which is roughly the least that it could have.", "In r²SCAN+D3 it is a metal, whose electrons carry and scatter heat, so Slack's estimate is left out."]}, "run_times": {"this_calculation": ["r²SCAN+D3 relaxation in a fixed cell for the elastic constants, 2 runs (8 atoms, 13×13×13 k-mesh, 4 steps): 35 to 83 s each on 16 vCPUs."]}}